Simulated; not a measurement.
{"formula": "NiFeGaO4", "space_group": "P4_122", "property": "relaxed structure and formation energy", "method": {"name": "r²SCAN+U (U = 2.4 eV on Ni and 2.5 eV on Fe)", "program": "dft", "known_error": "On oxides and halides with a U in our tests, it missed measured formation enthalpies by 0.03 eV per atom and volumes by 1% on average. Its competing phases and elements may have used any of our builds. Put on one zero, their energies agreed within 0.13 meV per atom in nine of ten, but about one magnetic run in fifty ended in another state."}, "notes": ["A learned potential took the relaxation's first steps, and DFT finished it. No distortion of lower symmetry was looked for, except any that an order of spins or orbitals brings, so the crystal may be unstable against one.", "The hull is built from a list of measured and predicted phases of these elements, in the same method. Most of those were relaxed by a learned potential and then loosely by DFT, which in a few left the potential's cell as it was.", "The energies of the metals with a U, and of O₂, F₂ and Cl₂, each have a shift that is fitted to measured formation enthalpies.", "A label such as O1 counts that element's sites, in the structure's order.", "Its gap is called direct or indirect in the zone of the magnetic cell, which is twice as large as the crystal's primitive cell and folds its bands.", "In our tests on oxides, the gap in r²SCAN with a U missed measured ones by 0.5 eV on average, and was about as often too wide as too narrow.", "r²SCAN+U can choose the wrong magnetic order, or give one to a crystal that really has none."], "structure": {"cell": {"a": 5.891, "c": 8.324}, "sites": [["Ni", "4a", 0, 0.2459, 0], ["Fe", "4b", 0.5, 0.2397, 0], ["Ga", "4c", 0.2518, 0.2518, 0.375], ["O", "8d", 0.0078, 0.2546, 0.7519], ["O", "8d", 0.2558, 0.4896, 0.993]], "relaxed_in": "r²SCAN+U (U = 2.4 eV on Ni and 2.5 eV on Fe)", "before_relaxation": {"source": "a guess, made by putting other elements into another crystal's structure, and relaxing or resizing it with learned potentials", "space_group": "P4_122", "cell": {"a": 5.879, "c": 8.299}, "sites": [["Ni", "4a", 0, 0.2483, 0], ["Fe", "4b", 0.5, 0.2405, 0], ["Ga", "4c", 0.2505, 0.2505, 0.375], ["O", "8d", 0.0104, 0.254, 0.7524], ["O", "8d", 0.2553, 0.4901, 0.9932]]}}, "values": {"formation_energy_eV_per_atom": -1.759, "energy_above_hull_meV_per_atom": 16, "band_gap_eV": 2.13, "gap_is_direct": true, "least_direct_gap_eV": 2.13, "density_g_per_cm3": 5.71, "volume_Å3_per_atom": 10.32, "magnetic_order": "antiferromagnetic", "kind_of_order_is_decided_in_this_method": true, "net_moment_μB_per_formula_unit": 0.0, "dimensions_of_bonding": 3, "is_polar": false, "nearest_neighbours_Å": {"Ga–O": 1.86, "Fe–O": 1.99, "Ni–O": 2.05}, "neighbours": {"Ni": "6 O (2 at 2.05, 2 at 2.07 and 2 at 2.08 Å) [NiO₆ octahedron, angles 87 to 94°]", "Fe": "6 O (2 at 1.99, 2 at 2.03 and 2 at 2.06 Å) [FeO₆ octahedron, angles 85 to 94°]", "Ga": "4 O (2 at 1.86 and 2 at 1.88 Å) [GaO₄ tetrahedron]", "O1": "1 Ga at 1.86 Å, 1 Fe at 1.99 Å and 2 Ni at 2.05 and 2.07 Å", "O2": "1 Ga at 1.88 Å, 2 Fe at 2.03 and 2.06 Å and 1 Ni at 2.08 Å"}, "shortest_distances_of_other_pairs_Å": {"Ni–Ni": 2.92, "Ni–Fe": 2.93, "Fe–Fe": 3.01, "Fe–Ga": 3.41, "Ni–Ga": 3.45, "Ga–Ga": 3.59}, "lowest_mixture_of_other_formulas": [{"formula": "NiFe2O4", "space_group": "Imma", "share_of_atoms": 0.5, "formation_energy_eV_per_atom": -1.598, "structure_is_from": "the Materials Project"}, {"formula": "NiGa2O4", "space_group": "P4_122", "share_of_atoms": 0.5, "formation_energy_eV_per_atom": -1.951, "structure_is_from": "OQMD"}], "energy_above_that_mixture_meV_per_atom": 16}, "notes_on_the_results": {"notes": ["Through its 6 O, Ni shares edges with 2 Ni and 4 Fe, and corners with 6 Ga. Through its 6 O, Fe shares edges with 4 Ni and 2 Fe, and corners with 6 Ga. Through its 4 O, Ga shares corners with 6 Ni and 6 Fe.", "The formation energy is relative to Ni's fitted energy, Fe's fitted energy, α-Ga and O₂'s fitted energy.", "Another structure of this formula, one from the Materials Project in space group Imma, lies 3 meV per atom above the crystal, which counts as a tie, and has nearly the same volume.", "The relaxed crystal is itself among the listed phases, one built by analogy with a form of NiGaCrO₄.", "Occupations of the d shells' natural orbitals, out of 1 for each spin, with U = 2.5 eV on Fe and 2.4 eV on Ni: Ni, majority 1.00 × 4, 0.99 and minority 0.99 × 3, 0.15 × 2; Fe, majority 1.00 × 3, 0.99 × 2 and minority 0.27, 0.26, 0.09, 0.08, 0.07."]}, "run_times": {"relaxation_and_ground_state": ["The learned potential PET-OMat, first guess at the structure, which DFT may not use (28 atoms): 15 s on 4 vCPUs (AMD EPYC).", "r²SCAN+U single point, 9 runs (28 atoms): from 18 s (36 k-points, light settings) to 45 s (36 k-points, spin-polarised) on 4 vCPUs (AMD EPYC), summing to 4.5 min.", "r²SCAN+U single point, 35 runs (spin-polarised): from 13 s (28 atoms, 36 k-points, light settings) to 88 s (56 atoms, 96 k-points) on 16 vCPUs (AMD EPYC), summing to 12 min.", "r²SCAN+U relaxation, 3 runs (spin-polarised): from 23 s (28 atoms, 36 k-points, 5 steps) to 83 s (28 atoms, 36 k-points, 7 steps) on 16 vCPUs, summing to 2.9 min.", "r²SCAN+U single point (28 atoms, 36 k-points, spin-polarised): 2.5 min on 4 vCPUs (AMD EPYC).", "r²SCAN+U search for the lowest filling of the orbitals (28 atoms, 8 k-points, spin-polarised, light settings): 6.9 min on 4 vCPUs (AMD EPYC).", "r²SCAN+U single point with band energies, 2 runs (56 atoms, 96 k-points, spin-polarised): 2.3 min (bands at 5 k-points) and 2.8 min (bands at 42 k-points) on 16 vCPUs.", "Together these used 6.3 vCPU-hours."]}}